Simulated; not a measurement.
{"formula": "Sc12TiIn3", "space_group": "P4/mmm", "property": "Bader charges", "method": {"name": "r²SCAN, with Bader's analysis of the density", "program": "our DFT code", "known_error": "In our tests on over 100 crystals, our DFT code's and VASP's mean charges of an element differed by 0.01 e in the median, and by about 0.3 e at most, in perchlorates, where our DFT code's match a calculation with all the electrons."}, "notes": ["Sites are numbered by element in the order of the structure's list, and are given only where an element's atoms differ by 0.05 e or more.", "A Bader charge is not an oxidation state: in a salt it's usually smaller, and in an alloy it also counts how the atoms share the space.", "Our own script averages the atoms' charges, and gives any maximum of the density on a bond between two like atoms of a non-metal or metalloid to those atoms.", "Electrons between the atoms, as in an electride, count as an atom's unless the density has a maximum there.", "The remaining notes are on the crystal's structure and ground state.", "r²SCAN can give a metal moments that are too large, or that the real one lacks, and can choose the wrong order."], "structure": {"cell": {"a": 4.508, "c": 18.217}, "sites": [["Sc", "1a", 0, 0, 0], ["Sc", "1b", 0, 0, 0.5], ["Sc", "2g", 0, 0, 0.2527], ["Sc", "4i", 0, 0.5, 0.1244], ["Sc", "4i", 0, 0.5, 0.3753], ["Ti", "1c", 0.5, 0.5, 0], ["In", "1d", 0.5, 0.5, 0.5], ["In", "2h", 0.5, 0.5, 0.2507]], "relaxed_in": "r²SCAN", "starting_structure": "a calculated one from the Alexandria database"}, "values": {"mean_charges_e": {"Sc": 0.84, "Ti": -2.24, "In": -2.4}, "charges_of_unlike_sites_e": {"Sc1": 0.9, "Sc2": 0.95, "Sc3": 0.51, "Sc4": 0.9, "Sc5": 0.9}, "mean_basin_volumes_Å3": {"Sc": 17.2, "Ti": 38.9, "In": 40.2}, "electrons_outside_the_atoms_per_formula_unit": 0.62}, "ground_state": {"method": "r²SCAN", "program": "our DFT code", "energy_above_hull_meV_per_atom": 49, "magnetic_order": "ferrimagnetic"}, "notes_on_the_results": {"notes": ["The density has maxima away from the nuclei, whose 0.62 electrons per formula unit belong to no atom."]}, "run_times": {"this_property": ["Our DFT code, r²SCAN single point with Bader charges (16 atoms, 576 k-points, spin-polarised): 1.8 min on 16 vCPUs (Intel Xeon)."]}}